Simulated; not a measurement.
{"material": "amorphous Zn₃₃Sn₂₆In₂₁Ga₂₀ oxide", "nominal_atomic_percent": {"Ga": 8.11, "In": 8.52, "O": 59.43, "Sn": 10.55, "Zn": 13.39}, "how_its_cells_were_made": "The learned potential PET-MAD-S 1.6 cooled 6 melts of about 97 atoms (starting temperature 3400 to 4100 K) at 74 to 240 K/ps, with its pressure corrected to DFT's, to 45% of their starting temperature, and then to 300 K in a few ps. VASP, in r²SCAN+rVV10 without spin, then relaxed each glass's atoms and volume at 0 K. Springs kept the hot anions from pairing. So fast a quench leaves more disorder than a real glass has, and the composition may really crystallise or unmix.", "cell": "Number 1 of 6. One cell's values scatter about the glass's.", "atoms_in_the_cell": {"Ga": 8, "In": 8, "O": 57, "Sn": 10, "Zn": 13}, "structure": {"method": "A learned potential's quench, last relaxed in r²SCAN+rVV10 by our DFT code.", "cubic_cell_side_angstrom": 10.611, "positions_angstrom": {"Ga": [[9.09, 7.65, 9.06], [8.33, 9.16, 0.99], [9.02, 5.27, 1.39], [6.36, 2.34, 5.09], [2.3, 1.79, 9.37], [8.8, 2.32, 10.46], [8.57, 4.69, 8.63], [1.21, 10.29, 3.43]], "In": [[2.77, 9.14, 8.81], [8.88, 7.71, 3.44], [1.62, 7.4, 1.08], [5.17, 3.33, 8.38], [3.94, 5.87, 6.18], [8.66, 0.51, 3.95], [5.73, 5.25, 3.33], [5.53, 0.61, 10.18]], "O": [[10.1, 7.86, 7.51], [7.9, 9.22, 5.03], [0.03, 10.32, 4.85], [2.09, 0.06, 10.05], [8.88, 2.9, 8.71], [7.22, 4.61, 1.5], [1.28, 2.13, 7.91], [7.63, 7.53, 1.64], [2.23, 10.05, 7.01], [4.81, 9.67, 9.05], [9.11, 9.64, 2.56], [6.65, 9.74, 0.56], [10.09, 1.16, 0.43], [8.86, 5.34, 6.95], [6.19, 4.18, 5.06], [4.58, 6.85, 4.43], [5.25, 9.31, 6.44], [10.31, 6.63, 1.81], [5.95, 6.73, 6.66], [6.76, 1.51, 3.39], [2.55, 5.65, 0.24], [8.32, 2.15, 5.4], [1.58, 2.02, 5.3], [2.71, 9.51, 4.18], [4.08, 1.58, 8.71], [10.43, 7.14, 4.68], [7.25, 6.64, 4.27], [7.02, 1.97, 0.1], [3.61, 4.65, 7.93], [1.6, 3.86, 2.76], [2.05, 1.23, 2.67], [9.95, 1.97, 3.17], [4.52, 1.45, 4.85], [5.07, 6.22, 1.64], [3.75, 7.35, 8.16], [1.18, 9.45, 1.76], [3.19, 4.13, 5.34], [6.19, 1.92, 7.02], [4.61, 0.92, 1.43], [9.52, 8.93, 10.28], [2.19, 6.62, 2.95], [4.85, 3.76, 10.52], [0.85, 5.09, 8.03], [6.69, 4.72, 8.78], [2.02, 6.82, 6.27], [9.57, 0.31, 7.34], [9.32, 4.87, 3.27], [9.77, 3.71, 0.7], [5.89, 7.2, 10.01], [5.56, 9.03, 3.22], [2.02, 2.75, 0.27], [0.38, 4.55, 5.32], [8.85, 6.0, 9.91], [4.44, 3.54, 2.71], [3.67, 8.6, 1.24], [1.45, 7.73, 9.6], [7.65, 8.52, 8.2]], "Sn": [[0.74, 0.72, 6.53], [5.64, 8.15, 1.28], [6.06, 5.32, 0.03], [2.99, 2.68, 3.99], [2.38, 5.98, 8.94], [0.06, 6.21, 6.51], [5.71, 8.09, 8.18], [0.62, 5.57, 3.51], [6.09, 8.18, 5.0], [0.54, 2.46, 1.65]], "Zn": [[0.32, 10.11, 0.09], [2.14, 8.58, 5.7], [5.16, 0.32, 3.25], [5.96, 2.55, 1.72], [8.26, 1.75, 7.3], [9.55, 3.37, 4.49], [3.48, 8.0, 3.25], [8.85, 9.21, 6.73], [3.25, 4.08, 1.12], [7.33, 5.48, 5.9], [2.96, 10.51, 1.29], [4.62, 0.54, 6.75], [1.74, 3.64, 6.66]]}}, "density": {"method": "The volume that VASP's r²SCAN+rVV10 gave after the learned potential's quench.", "known_error": "It was 4% from the measured density (root mean square) in 45 oxide glasses and dense films.", "g_per_cm3": 6.15}, "thermal_conductivity": {"method": "Calculated by the harmonic theory of Allen and Feldman, in r²SCAN+rVV10 without spin, by our plane-wave PAW DFT code. That relaxed the cell's atoms again at its volume, to 0.003 eV/Å, and found its force constants by perturbation theory, at 500 eV and Γ. They were interpolated to 4×4×4 wavevectors, with the long-ranged forces of the Born charges. A mode's diffusivity sums its couplings to the others by the heat flux, and we gave that sum's delta function a Gaussian's standard deviation of 1.1 meV, which is four spacings of the lower half of the modes. The modes have Bose–Einstein statistics, and the structure is frozen at every temperature. Anharmonicity, the long free paths of sound waves, any electrons' heat and a film's interfaces are left out.", "known_error": "It usually reads low, and it failed its check on films. For about 55 bulk oxide glasses at room temperature, it gave a median 0.8 of the measured value, and 0.65 to 1.1 for eight in ten. About a quarter of those were measured as diffusivities, which we multiplied by our own heat capacities. For 19 oxide and nitride films the median was 0.8 too, but that range was 0.5 to 1.6, and it predicted the changes between one laboratory's films no better than assuming none. In–Zn and In–Ga–Zn oxides read 0.45 to 0.75, and no oxide of Hf or Zr could be checked. Other temperatures are nearly unchecked, and the cold values can be much lower still, as Si₃N₄'s was at 100 K.", "at_300_k_w_per_m_k": 0.805, "along_x_y_and_z_at_300_k_w_per_m_k": [0.784, 0.806, 0.826], "by_temperature_w_per_m_k": {"100 K": 0.459, "150 K": 0.6, "200 K": 0.695, "250 K": 0.76, "300 K": 0.805, "400 K": 0.86, "500 K": 0.889, "600 K": 0.907}}, "dielectric_response": {"method": "Perturbation theory in r²SCAN+rVV10 by our DFT code, on a shifted 2×2×2 mesh, with the ions' part from the harmonic modes at Γ. One soft mode can dominate that part in a cell.", "known_error": "These weren't themselves checked against measurements. In 356 oxide cells both constants were a median 2% above those of a method in VASP, whose static constant erred by about 25% against measured oxides. That one was 1.6 to 1.8 times too high for five of nine films with much La or Zr, and only 0.4 to 0.6 of the four highest measured constants, those of Nb₂O₅, SrTa₂O₆, LaLuO₃ and a bismuth borate.", "electronic_dielectric_constant": 4.12, "static_dielectric_constant": 13.7, "mean_born_charges_e": {"Ga": 2.93, "In": 3.27, "O": -2.06, "Sn": 3.93, "Zn": 2.19}}, "notes_on_the_results": {"remarks": ["1 of the 6 melts showed Bragg peaks at first, and ended amorphous only when cooled again, faster."]}, "run_times": ["r²SCAN+rVV10 relaxation, perturbation theory with a field and Allen–Feldman sums in our DFT code (96 atoms): 650 s on 16 vCPUs (AMD EPYC)."]}